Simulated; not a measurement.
{"formula": "Ti5Mn2Ga", "space_group": "I4/mmm", "property": "electric field gradients and quadrupole couplings", "method": {"name": "r²SCAN", "program": "dft", "known_error": "In our tests on 74 crystals, none a known magnet or with a U, 83 quadrupole couplings lay typically 10% from the measured ones, but small ones can be far off, and in four salts with nearly degenerate d orbitals Fe's Mössbauer splittings were mostly 1.6 to 3 times too large."}, "notes": ["The gradients are for atoms at rest. Vzz is the tensor's principal value of largest size. A coupling is the size of eQVzz/h, for the isotope's tabulated quadrupole moment Q (Stone, IAEA, INDC(NDS)-0833, 2021). A site's number counts its element's sites in the structure's order.", "The gradients are those of the magnetic state, whose order, uneven filling of the orbitals or slight distortion can give a site a gradient or an asymmetry that the structure's symmetry forbids. Where it makes a site's atoms differ, the largest is given. An NQR line leaves out the hyperfine field of that order, which would split it.", "The remaining notes are on the crystal's structure and ground state.", "r²SCAN can give a metal moments that are too large, or that the real one lacks, and can choose the wrong order."], "caution": "Some of these results are doubtful; see the notes after them.", "structure": {"cell": {"a": 4.278, "c": 13.083}, "sites": [["Ti", "2a", 0, 0, 0], ["Ti", "8g", 0, 0.5, 0.1415], ["Mn", "4e", 0, 0, 0.2476], ["Ga", "2b", 0, 0, 0.5]], "relaxed_in": "r²SCAN", "starting_structure": "a guess, made by putting other elements into another crystal's structure, and relaxing or resizing it with learned potentials"}, "values": {"sites": {"Ti1": {"Vzz_1e21_V_per_m2": -1.63, "asymmetry": 0.0, "isotope": "49Ti", "quadrupole_coupling_size_MHz": 9.76, "highest_NQR_line_MHz": 2.09}, "Ti2": {"Vzz_1e21_V_per_m2": -0.72, "asymmetry": 0.8, "isotope": "49Ti", "quadrupole_coupling_size_MHz": 4.32, "highest_NQR_line_MHz": 0.864}, "Mn": {"Vzz_1e21_V_per_m2": 1.92, "asymmetry": 0.0, "isotope": "55Mn", "quadrupole_coupling_size_MHz": 15.3, "highest_NQR_line_MHz": 4.59}, "Ga": {"Vzz_1e21_V_per_m2": 4.08, "asymmetry": 0.0, "Vzz_axis": "along c", "isotope": "69Ga", "quadrupole_coupling_size_MHz": 16.9, "highest_NQR_line_MHz": 8.44}}}, "ground_state": {"method": "r²SCAN", "program": "dft", "energy_above_hull_meV_per_atom": 20, "magnetic_order": "ferrimagnetic"}, "notes_on_the_results": {"notes": ["By Löwdin's projections, Ga's p orbital along the axis of Vzz holds 0.96 electrons, and the two across it 1.05 each on average. These counts move charge from anions to cations, so they compare only between sites with like neighbours, and to about 0.03 electron. In our tests an imbalance of under 0.2 electron followed the gradient poorly.", "At Ti1, Ti2 and Mn, a coarser mesh of k-points may change the gradient by up to a quarter, or by 0.04 × 10²¹ V/m² where it is small."]}, "run_times": {"this_property": ["r²SCAN single point with electric field gradients, 2 runs (8 atoms, spin-polarised): 44 s (1,728 k-points) and 91 s (4,000 k-points) on 16 vCPUs (AMD EPYC).", "r²SCAN single point (8 atoms, 800 k-points, spin-polarised): 88 s on 4 vCPUs (AMD EPYC).", "Together these used 42 vCPU-minutes."]}}